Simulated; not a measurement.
{"title": "On GaF₃(01-12) at its fivefold site, Hacac hands one acac to one Ga atom, and leaves with one of the surface's halogen atoms", "sort": "barrier of a ligand exchange", "process": "A model of a step in thermal atomic layer etching. Materials and reagents are varied systematically, so this pair needn't be a known or workable etch.", "equation": "F* + Hacac → acac* + HF", "notation": "A star marks what is bound to the surface. Each gas is the one written molecule, though some would condense or form dimers, as those of Al and Ga do strongly. acac is acetylacetonate.", "surface": "GaF₃(01-12) at its fivefold site. The reacting atom is one of the top Ga atoms, chosen for its low coordination. It starts with 5 F as neighbours, of which no F is terminal. Only paths that hand the ligand to that atom were searched.", "series": [{"series": "On fluorides and fluorinated surfaces, Hacac hands one acac to a metal atom, and leaves with one of the surface's halogen atoms", "what_changes": "the surface", "here": "GaF₃(01-12) at its fivefold site"}, {"series": "On surfaces of GaF₃, Hacac hands one acac to a metal atom, and leaves with one of the surface's halogen atoms", "what_changes": "the face or the site", "here": "GaF₃(01-12) at its fivefold site"}, {"series": "On the fivefold site of the (01-12) face of a trifluoride of corner-sharing octahedra, Hacac hands one acac to a metal atom, and leaves with one of the surface's halogen atoms", "what_changes": "the compound", "here": "GaF₃"}, {"series": "On GaF₃(01-12) at its fivefold site, a reagent hands one acac to one Ga atom, and leaves with one of the surface's halogen atoms", "what_changes": "the reagent", "here": "Hacac"}, {"series": "On GaF₃(01-12) at its fivefold site, HL hands one L to one Ga atom, and leaves with one of the surface's halogen atoms", "what_changes": "the ligand L", "here": "acac"}], "method": {"slab": "The slab was cut from the crystal, at r²SCAN+rVV10's lattice, as a stoichiometric and nonpolar one whose ending the learned potential PET-MAD chose. Both its sides were relaxed in r²SCAN+rVV10 before its lowest atoms were held. For this record DFT relaxed all but the 56 held atoms of the slab's 192 (Ga₄₈F₁₄₄), in a periodic cell of 14.21 by 14.21 Å at 86° (2.01 nm²) that is 27.5 Å high.", "dft": "Plane-wave PAW DFT, with a cutoff of 570 eV (around which the plane waves fade out), the Γ point alone, Gaussian smearing of 0.02 eV and a dipole correction. Each gas is one molecule in a box, at the same cutoff. Structures were converged on r²SCAN+rVV10's own forces, to 0.03 eV/Å unless a doubt says otherwise, by our optimiser, in which a learned potential only chooses the next point. Each energy is then a single point with a search for lower electronic states, magnetic ones included. The values in HSE06-D3(BJ), rev-vdW-DF2, RPBE and ωB97M-V are such single points on r²SCAN+rVV10's structures, and not those methods' own minima or saddles. RPBE has no dispersion term, so can put a state that dispersion binds, as it does a large adsorbed molecule, far too high.", "search": "Paths were searched with the potential PET-MAD (PET-MAD-S 1.6, learned from r²SCAN without spin), with D3(BJ) added. From 32 choices of reacting atoms it relaxed 160 poses with the bonds half made, tried to climb from 32 of them to saddles, and drove the bonds from 20 other starts, and found 13 paths, repeats included. The choices were of these sorts: H goes to a terminal F that isn't bonded to that Ga atom; H goes to a bridging F of the same Ga atom; H goes to a bridging F that isn't bonded to that Ga atom. 2 of the lowest paths were then tried in DFT. The record gives one that runs downhill from the gas if there is one, and otherwise the lowest, preferring those without side reactions. A lower path, or another reaction altogether, may exist. Any barrier between the gas and the path's start wasn't searched for in DFT. Where a path's products lie above its saddle, it was ranked mostly by their energy in the potential.", "warnings": "The optimiser's points go through the program's interface for dynamics, which can warn of a trajectory's energy whenever the search jumps to an unrelated structure. A real change of electronic state at a given structure shows against its single point, and is then listed as a doubt."}, "known_errors": ["This sort missed our check against the temperatures at which chlorosilanes begin to exchange Cl for F on fluoride powders, which tests only an order. Over 14 cases, the path's highest point over the free reagent in r²SCAN+rVV10 put 16 of 22 like pairs (73%) in the measured order, where the mark was 75% and chance gives 50%. No other reagent or sort of surface was tested. Si(CH₃)₄, which doesn't react, lay above SiCl₄ on 5 of the 5 fluorides that have both values, where the mark was 5 of 6. No single step's measured barrier was found.", "A search with twice the effort and another seed led DFT to a highest saddle or a product over 0.1 eV lower in 8 of 28 repeated cases (by up to 1.19 eV), and to another sort of outcome in 3. On bare oxides alone, it found a lower one in 4 of 7. A finer k-mesh changed 14 cases' energies by 0.003 eV on average (0.4% of their mean size), and by at most 0.01.", "Molecules and crystals passed our check of the changes between like cases, against measured or tabulated enthalpies, which include the vibrations that these energies lack. r²SCAN+rVV10's mean errors, with their shares of the enthalpies' mean size, were 0.17 eV (5%) for 19 sublimations of halides, 0.10 eV (9%) for 13 gaseous dimers and adducts, 0.31 eV (33%) for 9 gas reactions that each exchange two to four F for Cl (half of it from InF₃ alone) and 0.33 eV (35%) for 4 reactions that form gaseous acetylacetonates. In the first two groups its values mostly lie above the enthalpies. On r²SCAN+rVV10's structures the four shares were 4, 8, 50 and 52% in HSE06-D3(BJ); 11, 10, 39 and 46% in rev-vdW-DF2; 43, 42, 41 and 53% in RPBE; 4, 5, 35 and 24% in ωB97M-V.", "Energies are electronic ones, extrapolated to no smearing, with no zero-point, thermal or entropy terms and no spin–orbit coupling. They hold for this slab and coverage, and the slab's size wasn't varied for this case.", "No deeper bound state was searched for in this case."], "reacting_bonds": {"site_and_mechanism": "H goes to a terminal F that isn't bonded to that Ga atom", "bonds_to_form": ["O194–Ga44", "H193–F183"], "bonds_to_break": ["H193–O200"], "bonds_free_to_break_or_stay": ["F183–Ga45"]}, "outcome": "No saddle was found on this path, and the barrier is unknown. The atoms were dragged into the product's bonding, and fell out of it when they were let go. The path ends -0.31 eV from the products apart, with a force of 2.0 eV/Å, so it may rise well above them.", "values": [{"quantity": "barrier", "definition": "No saddle was found, in r²SCAN+rVV10. The other methods didn't test that.", "eV": null}, {"quantity": "adsorption energy", "definition": "The energy of the adsorbed complex less that of the reactants apart. It's negative where the gas binds, before it reacts. Only places near the reacting sites were searched.", "eV": {"r²SCAN+rVV10": -2.27, "HSE06-D3(BJ)": -2.02, "rev-vdW-DF2": -1.9, "RPBE": -0.79, "ωB97M-V": -2.22}, "agreement": "The slab's 4 methods with dispersion agree on the sign, and span 0.37 eV, or 16% of r²SCAN+rVV10's value. RPBE, without dispersion, has the same sign as r²SCAN+rVV10."}, {"quantity": "reaction energy", "definition": "The energy of the products apart less that of the reactants apart. It's negative where the step releases energy. The surface after was relaxed from this path's end, and may not be in its lowest form.", "eV": {"r²SCAN+rVV10": -1.12, "HSE06-D3(BJ)": -1.05, "rev-vdW-DF2": -0.87, "RPBE": -0.01, "ωB97M-V": -1.21}, "agreement": "The slab's 4 methods with dispersion agree on the sign, and span 0.34 eV, or 30% of r²SCAN+rVV10's value."}, {"quantity": "reaction energy once the surface has settled", "definition": "The same equation's energy, with the surface after in the lowest form that a separate search found for the ligand on that atom. It was relaxed by DFT, at a cutoff of 570 eV throughout, and no path to it was calculated. This record's doubts don't cover that form.", "eV": {"r²SCAN+rVV10": -1.24, "rev-vdW-DF2": -1.01, "RPBE": -0.17, "HSE06-D3(BJ)": -1.16, "ωB97M-V": -1.33}, "agreement": "The slab's 4 methods with dispersion agree on the sign, and span 0.32 eV, or 26% of r²SCAN+rVV10's value. RPBE, without dispersion, has the same sign as r²SCAN+rVV10."}], "notes": ["DFT also converged a saddle of a proposed path, at -0.88 eV from the reactants apart, which isn't on the path that is given."], "states": {"about": "All of these are r²SCAN+rVV10's, unless a key names another method. An atom's number is its place in the cell, and a bonded neighbour is any atom within about 1.3 times the sum of the covalent radii, which at a saddle can be a mere contact. Energies count from the surface before the step, with any arriving gas far away. Stiff vibrations are the harmonic ones above 1300 cm⁻¹, of the atoms around the reacting bonds alone. A slab's gap and edges are those of the whole thin slab at its k-points, surface states and underside included, so they aren't the material's own. Where a molecule has no bound empty level, its LUMO is a state of its box. The dipole is the whole cell's, and is positive where its positive end is on top.", "in_order": [{"state": "the surface before the step", "is": "a minimum", "lengths_Å": {"F183–Ga45": 1.74}, "bonded_neighbours_Å": {"Ga44": "F173 1.83, F96 1.84, F172 1.84, F171 1.85, F175 1.85", "Ga45": "F183 1.74, F174 1.92, F170 1.94, F99 1.94, F175 1.96, F169 1.96", "F183": "Ga45 1.74"}, "bader_charges_e": {"Ga44": 2.23, "Ga45": 2.22, "F183": -0.72}, "gap_eV": {"r²SCAN+rVV10": 4.49, "HSE06-D3(BJ)": 6.03}, "band_edges_from_the_vacuum_eV": {"r²SCAN+rVV10": {"highest_filled": -10.25, "lowest_empty": -5.76}, "HSE06-D3(BJ)": {"highest_filled": -11.43, "lowest_empty": -5.4}}, "dipole_e_Å": 0.0}, {"state": "the arriving gas", "is": "a molecule of C₅H₈O₂", "lengths_Å": {"H193–O200": 1.03}, "stiff_vibrations_per_cm": [1336, 1555, 1634, 2609], "bonded_neighbours_Å": {"H193": "O200 1.03", "O194": "C195 1.25", "O200": "H193 1.03, C198 1.31"}, "bader_charges_e": {"H193": 0.64, "O194": -1.2, "O200": -1.2}, "homo_lumo_gap_eV": {"r²SCAN+rVV10": 4.08, "HSE06-D3(BJ)": 4.96}}, {"state": "the adsorbed complex", "is": "a minimum off the path, the lowest that was found with the gas whole, which may lie at another site", "energy_eV": -2.27, "lengths_Å": {"H193–O200": 0.99, "O194–Ga44": 1.91, "C195–Ga44": 2.95}, "stiff_vibrations_per_cm": [1361, 1499, 1507, 3360], "bonded_neighbours_Å": {"Ga44": "F172 1.88, F96 1.89, F171 1.89, F175 1.90, F173 1.93, O194 1.91", "H193": "O200 0.99", "O194": "C195 1.29, Ga44 1.91", "C195": "O194 1.29, C197 1.40, C196 1.48", "O200": "H193 0.99, C198 1.31"}, "bader_charges_e": {"Ga44": 2.22, "H193": 0.65, "O194": -1.24, "C195": 0.77, "O200": -1.17, "sum over the atoms from the gas": 0.17}, "gap_eV": {"r²SCAN+rVV10": 2.65, "HSE06-D3(BJ)": 3.54}, "dipole_e_Å": 1.38}, {"state": "the path's start", "is": "a minimum", "energy_eV": -2.2, "lengths_Å": {"O194–Ga44": 1.9, "H193–F183": 1.72, "H193–O200": 0.99, "F183–Ga45": 1.77}}, {"state": "the path's end", "is": "no minimum, but the point to which the atoms were dragged", "energy_eV": -1.43, "lengths_Å": {"O194–Ga44": 1.85, "H193–F183": 1.09, "H193–O200": 1.37, "F183–Ga45": 1.88}}, {"state": "the surface after the step", "is": "a minimum", "lengths_Å": {"O194–Ga44": 1.84}, "stiff_vibrations_per_cm": [1379, 1562], "bonded_neighbours_Å": {"Ga44": "O194 1.84, F96 1.89, F172 1.89, F171 1.90, F173 1.92, F175 1.93", "Ga45": "O200 1.82, F175 1.88, F99 1.92, F174 1.93, F169 1.95, F170 1.96", "O194": "C195 1.27, Ga44 1.84", "O200": "C198 1.30, Ga45 1.82"}, "bader_charges_e": {"Ga44": 2.24, "Ga45": 2.22, "O194": -1.28, "O200": -1.26}, "gap_eV": {"r²SCAN+rVV10": 2.36, "HSE06-D3(BJ)": 3.24}, "band_edges_from_the_vacuum_eV": {"r²SCAN+rVV10": {"highest_filled": -7.07, "lowest_empty": -4.71}, "HSE06-D3(BJ)": {"highest_filled": -7.57, "lowest_empty": -4.33}}, "dipole_e_Å": 1.18, "other_bonds_since_the_reactants": "Ga45–O200 formed"}, {"state": "the leaving gas", "is": "a molecule of HF", "lengths_Å": {"H193–F183": 0.92}, "stiff_vibrations_per_cm": [4093], "bonded_neighbours_Å": {"F183": "H193 0.92", "H193": "F183 0.92"}, "bader_charges_e": {"F183": -0.72, "H193": 0.72}, "homo_lumo_gap_eV": {"r²SCAN+rVV10": 9.74, "HSE06-D3(BJ)": 10.74}}]}, "structures": {"about": "Positions in Å of the reacting groups and the atoms that hold them, with the vacuum along +z. The minima and saddles are r²SCAN+rVV10's. The slab is periodic in its plane, so two bonded atoms may be printed a cell apart.", "the path's start": "Ga44 1.27 7.69 14.97; Ga45 0.98 4.20 15.02; F96 -0.53 7.29 15.37; F99 -0.84 4.55 14.50; F169 1.24 3.59 13.20; F170 0.51 2.36 15.42; F171 3.03 8.12 14.41; F172 0.95 9.52 15.33; F173 0.72 8.07 13.14; F174 2.84 3.75 15.32; F175 1.53 5.89 14.40; F183 0.73 4.67 16.71; H193 2.24 5.14 17.36; O194 1.86 7.18 16.70; C195 2.04 7.73 17.85; C196 1.51 9.09 18.13; C197 2.79 7.08 18.84; C198 3.39 5.84 18.73; C199 4.50 5.42 19.62; O200 3.08 4.93 17.85; H201 2.13 9.83 17.62; H202 1.54 9.30 19.20; H203 0.49 9.19 17.76; H204 3.04 7.67 19.71; H205 4.28 4.45 20.07; H206 4.71 6.16 20.39; H207 5.40 5.28 19.01", "the surface after the step": "Ga44 1.26 7.70 14.90; Ga45 1.00 4.22 15.02; F96 -0.53 7.29 15.30; F99 -0.82 4.53 14.50; F169 1.26 3.58 13.21; F170 0.55 2.36 15.44; F171 3.03 8.12 14.36; F172 0.95 9.51 15.36; F173 0.70 8.10 13.10; F174 2.85 3.79 15.39; F175 1.52 5.88 14.30; O194 1.82 7.16 16.57; C195 1.77 7.13 17.84; C196 1.96 8.41 18.58; C197 1.61 5.90 18.51; C198 1.19 4.74 17.89; C199 1.27 3.41 18.55; O200 0.62 4.78 16.72; H201 2.93 8.82 18.30; H202 1.89 8.28 19.66; H203 1.20 9.12 18.24; H204 1.84 5.86 19.56; H205 0.30 2.91 18.51; H206 1.61 3.48 19.58; H207 1.98 2.79 17.99"}, "run_times": ["search for a molecule's low forms with the learned potential OrbMol-v2, 2 runs (2 to 15 atoms): 16 to 105 s each on 8 vCPUs (AMD EPYC).", "search for the step's paths with the learned potential PET-MAD and D3(BJ) (207 atoms): 8,584 s on 16 vCPUs (AMD EPYC).", "r²SCAN+rVV10 relaxation, with the learned potential PET-MAD choosing the steps, 10 runs (192 to 207 atoms): 59 to 822 s each on 16 vCPUs (AMD EPYC, Intel Xeon).", "r²SCAN+rVV10 single point, with a search for lower electronic states, 12 runs (192 to 207 atoms): 102 to 457 s each on 16 vCPUs (AMD EPYC, Intel Xeon).", "r²SCAN+rVV10 relaxation of a molecule in the DFT code, with the learned potential PET-MAD choosing the steps, 3 runs (2 to 15 atoms): 15 to 29 s each on 8 vCPUs (AMD EPYC, Intel Xeon).", "r²SCAN+rVV10 single point of a molecule in the DFT code, with a search for lower electronic states, 5 runs (2 to 15 atoms): 14 to 48 s each on 8 vCPUs (AMD EPYC, Intel Xeon).", "r²SCAN+rVV10 search for saddles and their ends in the DFT code, with the learned potential PET-MAD choosing the steps (207 atoms): 10,116 s on 16 vCPUs (Intel Xeon).", "rev-vdW-DF2 single point of a molecule in the DFT code, with a search for lower electronic states, 4 runs (2 to 15 atoms): 14 to 31 s each on 8 vCPUs (AMD EPYC).", "RPBE single point of a molecule in the DFT code, with a search for lower electronic states, 4 runs (2 to 15 atoms): 8 to 18 s each on 8 vCPUs (AMD EPYC).", "HSE06-D3(BJ) single point of a molecule in the DFT code, with a search for lower electronic states, 3 runs (2 to 15 atoms): 13 to 35 s each on 8 vCPUs (AMD EPYC).", "ωB97M-V single point of a molecule in the DFT code, with a search for lower electronic states, 3 runs (2 to 15 atoms): 36 to 111 s each on 8 vCPUs (AMD EPYC).", "rev-vdW-DF2 single point, with a search for lower electronic states, 3 runs (192 to 205 atoms): 66 to 428 s each on 16 vCPUs (AMD EPYC, Intel Xeon).", "RPBE single point, with a search for lower electronic states, 3 runs (192 to 205 atoms): 50 to 104 s each on 16 vCPUs (AMD EPYC).", "HSE06-D3(BJ) single point, with a search for lower electronic states, 3 runs (192 to 205 atoms): 19 to 30 s each on one H200.", "ωB97M-V single point, with a search for lower electronic states, 3 runs (192 to 205 atoms): 53 to 86 s each on one H200.", "rev-vdW-DF2 single points on 2 structures in the DFT code, with a search for lower electronic states (207 atoms): 201 s on 16 vCPUs (AMD EPYC).", "RPBE single points on 2 structures in the DFT code, with a search for lower electronic states (207 atoms): 167 s on 16 vCPUs (AMD EPYC).", "HSE06-D3(BJ) single points on 2 structures in the DFT code, with a search for lower electronic states (207 atoms): 5,132 s on 16 vCPUs (Intel Xeon).", "a run of the DFT code that needed more memory (205 atoms): 1,189 s on 16 vCPUs (AMD EPYC).", "ωB97M-V single points on 2 structures in the DFT code, with a search for lower electronic states (207 atoms): 5,245 s on 32 vCPUs (AMD EPYC 9755).", "r²SCAN+rVV10 force constants by finite differences in the DFT code, 3 runs (192 to 207 atoms): 988 to 2,677 s each on 16 vCPUs (AMD EPYC).", "r²SCAN+rVV10 force constants by finite differences in the DFT code, 2 runs (2 to 15 atoms): 41 to 205 s each on 8 vCPUs (AMD EPYC).", "search for low forms with the learned potential PET-MAD and D3(BJ) (205 atoms): 2,706 s on 16 vCPUs (AMD EPYC).", "r²SCAN+rVV10 relaxation of a molecule in the DFT code, with the learned potential OrbMol-v2 choosing the steps, 2 runs (2 to 15 atoms): 12 to 28 s each on 16 vCPUs (AMD EPYC).", "HSE06-D3(BJ) single point of a molecule in the DFT code, with a search for lower electronic states (15 atoms): 13 s on one H200.", "ωB97M-V single point of a molecule in the DFT code, with a search for lower electronic states (15 atoms): 21 s on one H200."]}